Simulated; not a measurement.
{"formula": "K4NpPu3S8", "space_group": "R-3m", "property": "orbital make-up of the electronic states", "method": {"name": "r²SCAN+rVV10, with Löwdin's projections of the states", "program": "our DFT code", "known_error": "In our tests on 61 crystals, our DFT code and VASP agreed within 0.05 eV on a centre and 1 point on a share nine times in ten, but another choice of orbitals often changes a share by 10 to 60% of itself, and typically moves a centre by 0.1 eV, or by 0.3 for an early metal's d and 0.7 for a metal's p."}, "notes": ["Our DFT code projects the states on free atoms' orbitals, made orthogonal by Löwdin's method, and our own script averages over energy, so counts and shares are approximate.", "A shell's centre is the mean energy of the middle 80% of its filled states, over all its element's atoms, and its marks are the means around their 10% and 90% points. Its count includes its share of the bonds, so a formally empty shell has one too.", "Energies are from the valence-band top, and states are counted down to −12 eV, or −17 for K 3p, Np 6d, Pu 6d and S 3p. A shell may have gaps between its marks, so its centre is a mean and needn't be a level. Weight in a distant band can pull a mark far out, and the centre too.", "In reality the 5f states of Np and Pu are much changed by spin–orbit coupling and by correlation, which are left out, so their figures are only a rough guide.", "The shares of the highest filled and the lowest empty state are means over any states that are degenerate with them. Those within 0.3 eV can differ, since a flatter band nearby can outweigh that state.", "The rest of the states lies in shells that aren't named, such as most elements' outer s, or in no orbital, as between the atoms. Most metals' empty p shells aren't projected on, so their neighbours' counts and shares take in part of that weight.", "The d shells of Np and Pu are wide enough to take in part of the neighbours' states, so their weight in the filled states can be too high.", "The remaining notes are on the crystal's structure and ground state.", "A partly filled 5f shell has several states in r²SCAN, and a calculation can end in one that is up to 0.1 eV per atom above the lowest, with another gap and another ranking of the magnetic orders.", "The ground state's moments on neptunium and plutonium are the spins alone, without the orbital moments that spin–orbit coupling brings. The real moments on neptunium and plutonium, and their order, may be quite different, or they may vanish.", "r²SCAN puts the filled 5f levels of neptunium and plutonium too high and the empty ones too low, so the real gap may be much wider than r²SCAN's.", "With spin–orbit coupling a gap in r²SCAN+rVV10 is usually too narrow, so it needn't be nearer the real one than the gap without.", "r²SCAN+rVV10 can choose the wrong magnetic order, or give one to a crystal that really has none."], "caution": "The crystal's structure or ground state is in some doubt; see the notes after the results.", "structure": {"cell": {"a": 8.286, "c": 21.675}, "sites": [["K", "3a", 0, 0, 0], ["K", "9e", 0.5, 0, 0], ["Np", "3b", 0, 0, 0.5], ["Pu", "9d", 0.5, 0, 0.5], ["S", "6c", 0, 0, 0.235], ["S", "18h", 0.1664, 0.8336, 0.569]], "relaxed_in": "r²SCAN+rVV10", "starting_structure": "a calculated one from the Alexandria database"}, "values": {"filled_shells": {"K 3p": {"electrons_per_atom": 6.0, "centre_eV": -14.31, "lower_mark_eV": -14.5, "upper_mark_eV": -14.0}, "Np 6d": {"electrons_per_atom": 1.9, "centre_eV": null, "lower_mark_eV": null, "upper_mark_eV": -2.5}, "Np 5f": {"electrons_per_atom": 4.2, "centre_eV": -0.41, "lower_mark_eV": -2.1, "upper_mark_eV": -0.1}, "Pu 6d": {"electrons_per_atom": 2.0, "centre_eV": null, "lower_mark_eV": null, "upper_mark_eV": -2.6}, "Pu 5f": {"electrons_per_atom": 5.3, "centre_eV": -0.8, "lower_mark_eV": -2.3, "upper_mark_eV": -0.3}, "S 3p": {"electrons_per_atom": 4.7, "centre_eV": -3.03, "lower_mark_eV": -4.1, "upper_mark_eV": -2.2}}, "shares_within_0.3_eV_of_the_valence_band_top_percent": {"Np 5f": 49, "Pu 5f": 42, "S 3p": 7, "Pu 6d": 1, "the rest": 1}, "shares_within_0.3_eV_of_the_conduction_band_bottom_percent": {"Pu 5f": 85, "S 3p": 6, "Pu 6d": 4, "Np 5f": 2, "Np 6d": 1, "the rest": 3}, "shares_of_the_highest_filled_state_percent": {"Pu 5f": 39, "Np 5f": 37, "S 3p": 22, "the rest": 1}, "shares_of_the_lowest_empty_state_percent": {"Pu 5f": 91, "Pu 6d": 5, "Np 6d": 2, "S 3p": 1, "the rest": 1}, "other_spins_edge_below_the_valence_band_top_eV": 2.01, "other_spins_edge_above_the_conduction_band_bottom_eV": 0.88, "top_and_bottom_have_opposite_spins": false}, "ground_state": {"method": "r²SCAN+rVV10", "program": "our DFT code", "energy_above_hull_meV_per_atom": 0, "magnetic_order": "ferromagnetic", "kind_of_order_is_decided_in_this_method": false}, "notes_on_the_results": {"notes": ["Part of Np 6d lies far down, among the s bands, which pull its lower mark down to −12.7 eV, and can pull its centre too, which comes out at −4.67 eV, so neither is given as a value.", "Part of Pu 6d lies far down, among the s bands, which pull its lower mark down to −12.7 eV, and can pull its centre too, which comes out at −5.07 eV, so neither is given as a value.", "The highest energy at which K 3p holds most of the states is −14.18 eV, and the next band begins 0.80 eV above that.", "The remaining notes are on the crystal's structure and ground state.", "The magnetic order is undecided, since the lowest states are too close to rank with confidence."]}, "run_times": {"this_property": ["Our DFT code, r²SCAN+rVV10 single point with density of states (16 atoms, 5×5×5 k-mesh, 8×8×8 k-mesh for the density of states, spin-polarised): 91 s on 16 vCPUs (Intel Xeon)."]}}